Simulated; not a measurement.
{"formula": "NbV4In", "space_group": "F-43m", "property": "magnetic ordering temperature, exchange couplings and magnons", "method": {"name": "r²SCAN linear response, with a classical Monte Carlo", "program": "The DFT code and UppASD 6.0.2"}, "notes": ["The spins are turned slightly, with all the electrons free to relax, and the energy is mapped on E = −Σ J e·e over pairs of unit vectors, so a positive J favours parallel spins.", "The response is on a k-mesh of 1,024 points, with 72 empty bands and a smearing of 0.1 eV.", "The Curie–Weiss temperature is much rougher than an ordering temperature, and can have the wrong sign where couplings compete.", "A coupling's neighbours are the number of such pairs that an atom of its first site has, on average."], "caution": "Some of these results are doubtful; see the notes after them.", "values": {"neel_temperature_K": 19, "mean_field_temperature_K": 43, "curie_weiss_temperature_K": -90, "model_keeps_the_order": true, "magnon_bandwidth_meV": 100, "fastest_magnon_speed_km_per_s": 36, "slowest_magnon_speed_km_per_s": 24, "mean_spins_with_what_they_induce_μB": {"V": 0.36}, "chief_couplings": [{"pair": "V–V", "distance_Å": 2.47, "neighbours": 3, "spins": "67% opposed", "J_meV": -2.73}, {"pair": "V–V", "distance_Å": 2.6, "neighbours": 3, "spins": "67% opposed", "J_meV": -4.67}, {"pair": "V–V", "distance_Å": 4.39, "neighbours": 12, "spins": "67% opposed", "J_meV": {"from": -0.19, "to": -0.1}}, {"pair": "V–V", "distance_Å": 5.07, "neighbours": 4, "spins": "parallel", "J_meV": 0.42}, {"pair": "V–V", "distance_Å": 5.07, "neighbours": 8, "spins": "parallel", "J_meV": 0.13}, {"pair": "V–V", "distance_Å": 5.64, "neighbours": 6, "spins": "67% opposed", "J_meV": -0.23}, {"pair": "V–V", "distance_Å": 5.7, "neighbours": 6, "spins": "67% opposed", "J_meV": 0.24}, {"pair": "V–V", "distance_Å": 6.66, "neighbours": 12, "spins": "67% opposed", "J_meV": -0.19}]}, "structure": {"cell": {"a": 7.172}, "sites": [["Nb", "4a", 0, 0, 0], ["V", "16e", 0.6284, 0.6284, 0.6284], ["In", "4c", 0.25, 0.25, 0.25]], "relaxed_in": "r²SCAN", "starting_structure": "a calculated one from the Alexandria database"}, "ground_state": {"method": "r²SCAN", "program": "dft", "energy_above_hull_meV_per_atom": 126, "magnetic_order": "antiferromagnetic", "kind_of_order_is_decided_in_this_method": false}, "notes_on_the_results": {"notes": ["With all its spins parallel, the crystal lies 0.22 meV per spin above this order in r²SCAN, which is far less than in the model. So its spins don't follow the model, and none of these values can be relied on.", "In this calculation it is a metal.", "All of one atom's couplings add up to: V +12.3 meV. In such a sum each counts as positive where it favours this order. The model fades them out between 7 and 14 Å, and each sum is of the faded ones, though the chief couplings are given whole. Pairs that the crystal's symmetry relates have different couplings in this order, which no Heisenberg model on a rigid lattice would give. The couplings are therefore averaged for all but the magnons, and then add up to: V +11.1 meV. In the model, parallel spins lie 17 meV per spin above this order, with the structure held.", "In the model this order is stable against every small turn, so no spiral, canting or other order lies lower.", "Moments this small change their size as they turn, which the model leaves out, so the temperatures may be wrong by a factor of two or more. Couplings that oppose this order cancel 55% of those that favour it. The Monte Carlo's figure is sensitive to errors in that share.", "The magnons are from linear spin-wave theory without anisotropy. The higher magnons would be broadened by the electrons' spin flips. The model holds these small moments at a fixed size, so its magnons may be far off.", "The remaining notes are on the crystal's structure and ground state.", "The magnetic order is undecided, since the lowest states are too close to rank with confidence. DFT often gives a metal weak moments that the real one lacks, so this one's may not be real."]}, "run_times": {"this_property": ["r²SCAN single point (6 atoms, 6×6×6 k-mesh, spin-polarised, light settings): 21 s on 4 vCPUs (Intel Xeon).", "r²SCAN single point with exchange couplings (6 atoms, 1,024 k-points, spin-polarised): 61 min on 16 vCPUs (Intel Xeon).", "UppASD, classical Heisenberg Monte Carlo temperature scan with the model's ground state and spin waves (4 spins and 976 couplings per cell, supercells of some thousands of spins): 54 s on 16 vCPUs (AMD EPYC).", "Together these used 17 vCPU-hours."]}}